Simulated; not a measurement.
{"formula": "V2CrPtN", "space_group": "P4/mmm", "property": "Bader charges", "method": {"name": "r²SCAN, with Bader's analysis of the density", "program": "our DFT code", "known_error": "In our tests on over 100 crystals, our DFT code's and VASP's mean charges of an element differed by 0.01 e in the median, and by about 0.3 e at most, in perchlorates, where our DFT code's match a calculation with all the electrons."}, "notes": ["A Bader charge is not an oxidation state: in a salt it's usually smaller, and in an alloy it also counts how the atoms share the space.", "Our own script averages the atoms' charges, and gives any maximum of the density on a bond between two like atoms of a non-metal or metalloid to those atoms.", "Electrons between the atoms, as in an electride, count as an atom's unless the density has a maximum there.", "The values leave out spin–orbit coupling.", "The remaining notes are on the crystal's structure and ground state.", "r²SCAN can give a metal moments that are too large, or that the real one lacks, and can choose the wrong order."], "values": {"mean_charges_e": {"V": 1.29, "Cr": 1.03, "Pt": -1.83, "N": -1.78}, "mean_basin_volumes_Å3": {"V": 9.4, "Cr": 9.9, "Pt": 23.1, "N": 9.3}}, "structure": {"cell": {"a": 3.929, "c": 3.957}, "sites": [["V", "2e", 0, 0.5, 0.5], ["Cr", "1a", 0, 0, 0], ["Pt", "1c", 0.5, 0.5, 0], ["N", "1b", 0, 0, 0.5]], "relaxed_in": "r²SCAN", "starting_structure": "a calculated one from the Open Quantum Materials Database"}, "ground_state": {"method": "r²SCAN", "program": "our DFT code", "energy_above_hull_meV_per_atom": 57, "magnetic_order": "ferrimagnetic"}, "run_times": {"this_property": ["Our DFT code, r²SCAN single point with Bader charges (5 atoms, 1,400 k-points, spin-polarised): 41 s on 4 vCPUs (AMD EPYC)."]}}